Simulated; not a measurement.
{"material": "amorphous InGaZnO₄", "defect": "In vacancy", "method": "These results are calculated by density functional theory, in the hybrid HSE06 unless a key names another functional. The film is modelled by 6 periodic cells, with no surface, which were chosen from 8 for a low energy and a wide gap. First the learned potential PET-MAD-S 1.6 quenched them from the melt at about 60 K/ps, with springs to keep hot anions from pairing. r²SCAN then aged each by keeping whichever of over 100 local disturbances lowered it, and r²SCAN+rVV10 relaxed it to zero stress. Plain r²SCAN then relaxed its atoms once more. Each site is a random In atom of a cell. The film only relaxes about the defect, and isn't melted or annealed with it. The search can move the defect by a bond or more, and to another place at each charge. Our plane-wave PAW DFT code relaxed each charge at fixed volume and spin, first in r²SCAN (500 eV) from distorted starts and from the neighbouring charges' structures, and then in HSE06 (450 eV) from the best of those, at the k-point (¼, ¼, ¼), with Γ too for the band edges. Spin–orbit coupling and zero-point motion are left out. Charged cells have Kumagai and Oba's correction, and vertical levels that of Gake et al., both in our own code, with the film's dielectric constants from perturbation theory in r²SCAN, at Γ in one to three of its cells.", "known_error": "In our tests, mostly on vacancies, H and main-group guests in oxides and nitrides, a site's thermodynamic level in HSE06 moved by 0.05 eV in VASP at the same structures (root mean square), by 0.2 in a cell four times as large, and by 0.2 with 60% more starts, which moved a mean of six sites by 0.1. Most hardly moved, and a few by 1 eV or more. Those starts moved HSE06's vertical levels by 0.4 eV, and formation energies in both HSE06 and r²SCAN by 0.2, apart from two sites in Si₃N₄. Where we compared them, HSE06's gaps of such cells lay from about 1.5 eV under measured ones (SiO₂ and AlN) to about 1 over (Nb₂O₅), so whether a level near an edge is in a real film's gap isn't settled.", "check_against_measurements": "In HSE06, eleven vertical levels in amorphous oxides were 0.9 eV from measured absorption, photoemission and detrapping energies (root mean square), which misses our bar of 0.6, though an absorption also has the attraction that these leave out. The error in a change was 1.2 eV, against 2.1 for predicting none. HSE06's thermodynamic levels in two silicate glasses failed against redox potentials in melts: under 80% of pairs were in order, and changes were worse than predicting none. A melt compensates each charge and these cells don't, and the errors follow the defect's charge, by about 1 eV for each unit.", "definitions": "A level is the Fermi level at which two relaxed charges are equal in energy, whatever barrier lies between them. A vertical level keeps the atoms of its first charge, and has no attraction between electron and hole. Each method's edges are its own highest filled and lowest empty levels of the same cell with nothing added. They can be tail states, and they and the film's own traps can lie on the miscoordinated atoms that a fast quench leaves. U is the level at which a charge gains an electron less that at which it loses one. It is given only at sites where every carrier is on or beside the defect, so its mean needn't be the difference of the mean levels. A carrier counts as spread if under about half of it lies in a sphere of 15 atoms' volume. So small a cell can't hold a shallow, hydrogen-like state. A state with no unpaired electron is spin-restricted. Each method has its own state of each charge, which is the lowest that it found, except that one with a spread carrier has to be 0.7 eV lower to count, and one with a carrier trapped elsewhere 0.5 eV. Charges that weren't tried can be lower, as the film itself can trap further carriers. A bond is any contact within 0.45 Å of the covalent radii's sum that no third atom bridges at over 80°. Formation energies have the Fermi level at the method's own valence edge, and exchange atoms with tetragonal In. They leave out what the glass itself gained, where undoing the defect shows a gain. An atom's spin or share is that in its Voronoi cell.", "charges_tried": ["−1", "−2", "−3"], "site": "6 of 6", "place_angstrom": [7.78, 1.88, 2.81], "bonds_of_the_In_that_was_there_in_r2scan": "O at 2.11, O at 2.14, O at 2.16, O at 2.27, O at 2.30, O at 2.40 Å", "the_host_cells_atoms_by_number_of_bonds_in_r2scan": {"Ga": {"4": 10, "5": 4, "6": 1}, "In": {"5": 8, "6": 7}, "O": {"3": 29, "4": 31}, "Zn": {"3": 1, "4": 10, "5": 4}}, "structure_before_relaxing_made_from_the_r2scan_host": {"lattice_angstrom": [[10.852, 0.009, 0.116], [0.005, 11.096, 0.023], [0.115, 0.02, 10.898]], "positions_angstrom": {"Ga1": [1.98, 8.16, 0.97], "Ga2": [5.51, 4.21, 3.62], "Ga3": [10.78, 1.68, 2.45], "Ga4": [3.16, 4.22, 8.77], "Ga5": [2.85, 0.72, 4.8], "Ga6": [7.01, 8.14, 6.9], "Ga7": [9.15, 3.21, 10.74], "Ga8": [-0.01, 5.17, 2.72], "Ga9": [3.76, 7.09, 9.47], "Ga10": [5.55, 5.18, 7.57], "Ga11": [4.86, 7.73, 2.02], "Ga12": [4.9, 6.99, 5.09], "Ga13": [1.64, 10.48, 9.37], "Ga14": [3.97, 1.52, 7.95], "Ga15": [0.06, 2.41, 5.04], "In16": [0.74, 5.44, 10.12], "In17": [9.33, 0.13, 10.84], "In18": [3.83, 9.48, 6.91], "In19": [6.89, 8.58, 10.39], "In20": [1.81, 6.89, 6.87], "In21": [9.7, 8.4, 8.48], "In22": [9.42, 7.43, 0.89], "In23": [0.25, 2.29, 8.01], "In24": [10.63, 9.72, 3.07], "In25": [7.03, 9.74, 2.78], "In26": [8.84, 0.07, 5.67], "In27": [2.65, 11.22, 1.82], "In28": [6.36, 1.34, 10.68], "In29": [6.59, 5.05, 0.94], "O30": [7.24, 0.03, 4.24], "O31": [2.4, 2.44, 8.46], "O32": [6.36, 2.83, 1.26], "O33": [9.89, 6.07, 4.13], "O34": [5.69, 9.21, 1.35], "O35": [6.45, 10.56, 9.72], "O36": [4.61, 5.48, 9.2], "O37": [4.25, 0.77, 0.54], "O38": [7.52, 0.29, 1.38], "O39": [4.84, 8.38, 10.06], "O40": [3.23, 7.75, 5.34], "O41": [2.32, 6.85, 10.66], "O42": [8.4, 1.73, 9.76], "O43": [2.53, 4.11, 10.57], "O44": [-0.14, 0.96, 6.41], "O45": [4.26, 1.05, 6.19], "O46": [8.71, 8.5, 2.8], "O47": [10.74, 3.49, 9.83], "O48": [7.59, 7.55, 8.59], "O49": [2.96, 8.03, 8.11], "O50": [9.97, 6.67, 9.68], "O51": [7.92, 4.44, 10.33], "O52": [2.38, 10.36, 5.8], "O53": [7.41, 1.24, 6.77], "O54": [4.79, 6.08, 1.21], "O55": [9.07, 9.21, 10.45], "O56": [1.63, 5.49, 5.31], "O57": [1.62, 2.02, 1.53], "O58": [10.26, 9.62, 5.09], "O59": [10.41, 0.04, 1.59], "O60": [4.02, 0.57, 3.37], "O61": [1.85, 5.41, 2.53], "O62": [0.33, 8.14, 1.71], "O63": [2.05, 2.44, 4.96], "O64": [2.31, 9.88, 11.06], "O65": [9.35, 2.55, 1.52], "O66": [4.03, 3.65, 2.54], "O67": [5.84, 9.59, 6.77], "O68": [3.09, 8.12, 2.42], "O69": [3.36, 10.88, 8.65], "O70": [6.24, 2.58, 4.07], "O71": [5.53, 6.85, 6.8], "O72": [7.85, 7.39, 5.49], "O73": [10.42, 3.55, 6.54], "O74": [10.58, 7.14, 6.85], "O75": [5.79, 7.75, 3.66], "O76": [4.19, 3.95, 7.16], "O77": [1.3, 11.23, 3.43], "O78": [8.48, 9.68, 7.24], "O79": [10.24, 5.44, 1.14], "O80": [9.61, 1.44, 4.08], "O81": [7.25, 4.56, 7.67], "O82": [7.41, 6.98, 0.69], "O83": [0.5, 0.83, 9.68], "O84": [4.46, 5.23, 4.71], "O85": [0.61, 9.52, 8.22], "O86": [7.01, 5.08, 3.0], "O87": [1.76, 5.32, 8.25], "O88": [5.48, 2.07, 8.86], "O89": [0.21, 3.41, 3.37], "Zn90": [6.93, 10.81, 7.91], "Zn91": [4.45, 10.25, 10.31], "Zn92": [3.23, 5.01, 1.14], "Zn93": [7.74, 6.73, 3.68], "Zn94": [10.51, 5.32, 5.87], "Zn95": [1.59, 2.38, 10.54], "Zn96": [7.19, 2.69, 8.01], "Zn97": [9.67, 7.8, 5.23], "Zn98": [2.2, 3.36, 3.05], "Zn99": [2.99, 4.13, 5.66], "Zn100": [5.96, 1.13, 5.34], "Zn101": [0.63, 10.22, 6.4], "Zn102": [4.82, 1.91, 2.2], "Zn103": [8.26, 5.74, 8.96], "Zn104": [2.43, 6.71, 3.83]}}, "gap_in_hse06_ev": 2.77, "gap_in_r2scan_ev": 1.54, "levels": [{"charges": "−1/−2", "above_valence_edge_in_hse06_ev": 2.84, "below_conduction_edge_in_hse06_ev": -0.07, "above_valence_edge_in_r2scan_ev": 1.41, "notes_on_hse06": ["Here it lies above the conduction edge, so charge −2 is at best metastable."]}, {"charges": "−2/−3", "above_valence_edge_in_hse06_ev": 1.49, "below_conduction_edge_in_hse06_ev": 1.28, "above_valence_edge_in_r2scan_ev": 0.77}, {"charges": "−1/−3", "above_valence_edge_in_hse06_ev": 2.16, "below_conduction_edge_in_hse06_ev": 0.61, "above_valence_edge_in_r2scan_ev": 1.09}], "vertical_levels": [{"from_charge": "−2", "to_charge": "−3", "above_valence_edge_in_hse06_ev": 3.13, "below_conduction_edge_in_hse06_ev": -0.36, "notes_on_hse06": ["Here it lies within the conduction band."]}], "u_by_charge_in_hse06_ev": {"−2": -1.35}, "states_in_hse06": [{"charge": "−1", "unpaired_electrons": 0, "carriers": "on or beside the defect", "lowest_of_the_charges_tried_at_fermi_levels": "below 2.16 eV", "formation_energy_in_r2scan_ev": 6.84, "correction_included_in_hse06_ev": 0.45, "new_bonds_between_anions": ["O32–O66 at 1.46 Å"], "other_minima": [{"uncorrected_energy_over_this_in_hse06_ev": 1.27, "unpaired_electrons": 2, "carriers": "some trapped elsewhere in the film"}, {"uncorrected_energy_over_this_in_hse06_ev": 2.55, "unpaired_electrons": 0}], "unpaired_electrons_tried_in_either_method": [0, 2], "starts": {"HSE06": 3, "r²SCAN": 27}, "largest_force_ev_per_angstrom": 0.041, "relaxed_positions_of_atoms_that_moved_over_0.15_angstrom": {"Ga2": [5.62, 4.04, 3.53], "Ga3": [10.53, 1.75, 2.36], "Ga5": [3.04, 0.59, 4.66], "Ga7": [9.07, 3.21, 10.56], "Ga12": [4.82, 6.72, 5.1], "Ga15": [0.19, 2.3, 5.02], "In17": [8.84, 0.35, 11.22], "In19": [6.83, 8.8, 10.57], "In21": [9.63, 8.54, 8.58], "In24": [10.86, 9.83, 3.12], "In25": [7.03, 9.12, 3.51], "In27": [2.89, 11.33, 1.76], "In28": [5.92, 1.59, 10.63], "In29": [6.5, 5.27, 0.92], "O30": [7.2, -0.16, 4.36], "O31": [2.47, 2.54, 8.26], "O32": [5.37, 3.41, 0.91], "O34": [5.95, 9.2, 1.68], "O35": [6.25, 10.64, 9.69], "O37": [3.77, 0.95, 0.03], "O38": [6.89, 0.73, 1.23], "O39": [4.74, 8.42, 10.42], "O42": [8.19, 1.77, 9.69], "O46": [8.7, 8.16, 2.8], "O47": [10.48, 3.72, 9.53], "O50": [10.01, 6.85, 9.76], "O51": [7.77, 4.43, 10.4], "O54": [4.71, 6.21, 1.21], "O55": [8.92, 9.45, 10.52], "O59": [10.22, -0.01, 1.67], "O60": [4.28, 0.55, 3.27], "O61": [1.91, 5.18, 2.55], "O63": [2.16, 2.37, 4.74], "O65": [9.28, 2.35, 1.19], "O66": [4.46, 3.52, 2.05], "O69": [3.27, 10.85, 8.48], "O71": [5.69, 6.74, 6.69], "O72": [7.8, 7.74, 5.25], "O73": [10.59, 3.48, 6.47], "O75": [5.56, 7.62, 3.72], "O76": [4.17, 4.18, 7.09], "O77": [1.75, 10.86, 3.36], "O80": [10.02, 1.14, 4.12], "O82": [7.47, 6.99, 0.35], "O83": [0.73, 1.0, 9.69], "O84": [4.38, 5.04, 4.44], "O88": [5.39, 2.17, 8.71], "O89": [0.04, 3.37, 3.32], "Zn91": [4.3, 10.27, 10.06], "Zn93": [8.06, 6.42, 3.71], "Zn95": [2.11, 2.15, 10.57], "Zn98": [2.09, 3.23, 2.92], "Zn100": [6.1, 1.29, 5.55], "Zn102": [6.19, 1.01, 2.93], "Zn103": [8.21, 5.89, 9.2]}}, {"charge": "−2", "unpaired_electrons": 1, "carriers": "on or beside the defect", "formation_energy_in_r2scan_ev": 8.26, "correction_included_in_hse06_ev": 1.13, "atoms_with_most_spin": [{"atom": "O70", "spin": 0.88, "from_where_the_vacancy_was_made_angstrom": 2.4, "bonds": "Ga at 1.93, Zn at 2.02, Zn at 2.30 Å"}], "other_minima": [{"uncorrected_energy_over_this_in_hse06_ev": -0.41, "unpaired_electrons": 1, "carriers": "some trapped elsewhere in the film"}, {"uncorrected_energy_over_this_in_hse06_ev": 0.2, "unpaired_electrons": 1}, {"uncorrected_energy_over_this_in_hse06_ev": 1.05, "unpaired_electrons": 1, "carriers": "some spread over the cell"}], "unpaired_electrons_tried_in_either_method": [1], "starts": {"HSE06": 5, "r²SCAN": 20}, "largest_force_ev_per_angstrom": 0.022, "relaxed_positions_of_atoms_that_moved_over_0.15_angstrom": {"Ga2": [5.32, 4.48, 3.43], "Ga3": [10.52, 1.7, 2.45], "Ga7": [9.09, 3.22, 10.46], "In17": [9.41, 0.26, 10.88], "In24": [10.83, 9.69, 3.14], "In25": [7.26, 10.04, 2.58], "In27": [2.8, 11.28, 1.81], "O30": [7.22, -0.19, 4.36], "O31": [2.43, 2.45, 8.25], "O32": [6.2, 2.98, 0.97], "O38": [7.53, 0.35, 1.08], "O39": [4.82, 8.3, 10.23], "O42": [8.34, 1.77, 9.53], "O43": [2.39, 4.01, 10.57], "O47": [10.66, 3.63, 9.56], "O51": [7.99, 4.58, 10.31], "O52": [2.4, 10.54, 6.03], "O54": [4.82, 6.0, 1.39], "O57": [1.52, 1.89, 1.71], "O59": [10.35, -0.05, 1.73], "O60": [4.2, 0.74, 3.38], "O65": [9.81, 2.35, 0.89], "O70": [5.93, 2.79, 4.14], "O77": [1.76, 10.73, 3.46], "O80": [9.92, 1.19, 4.14], "O84": [4.24, 5.38, 4.58], "O89": [0.0, 3.41, 3.33], "Zn93": [7.63, 6.89, 3.66], "Zn95": [1.16, 2.47, 10.8], "Zn100": [6.0, 1.06, 5.17], "Zn102": [5.05, 2.0, 2.17], "Zn104": [2.5, 6.57, 3.83]}}, {"charge": "−3", "unpaired_electrons": 0, "lowest_of_the_charges_tried_at_fermi_levels": "above 2.16 eV", "formation_energy_in_r2scan_ev": 9.03, "correction_included_in_hse06_ev": 2.03, "unpaired_electrons_tried_in_either_method": [0], "starts": {"HSE06": 2, "r²SCAN": 11}, "largest_force_ev_per_angstrom": 0.014, "relaxed_positions_of_atoms_that_moved_over_0.15_angstrom": {"Ga3": [10.58, 1.74, 2.33], "Ga5": [3.12, 0.6, 4.68], "Ga7": [9.08, 3.19, 10.55], "Ga14": [3.97, 1.42, 7.79], "Ga15": [0.2, 2.26, 5.02], "In17": [8.9, 0.29, 11.21], "In18": [3.83, 9.32, 6.97], "In24": [10.85, 9.86, 3.16], "In25": [6.88, 9.81, 2.84], "In27": [2.95, 11.29, 1.79], "In28": [6.07, 1.51, 10.58], "O30": [7.24, -0.19, 4.47], "O31": [2.51, 2.49, 8.2], "O32": [6.13, 3.02, 1.0], "O37": [3.88, 0.91, 0.08], "O38": [7.01, 0.4, 1.47], "O39": [4.87, 8.37, 9.89], "O42": [8.21, 1.73, 9.7], "O45": [4.4, 1.13, 6.05], "O46": [8.54, 8.5, 2.76], "O47": [10.53, 3.66, 9.55], "O50": [10.04, 6.83, 9.77], "O52": [2.52, 10.46, 5.93], "O53": [7.56, 1.25, 6.78], "O54": [4.75, 6.12, 1.06], "O55": [8.94, 9.38, 10.52], "O57": [1.56, 1.88, 1.63], "O58": [10.39, 9.52, 5.12], "O60": [4.38, 0.58, 3.26], "O61": [1.79, 5.25, 2.47], "O63": [2.14, 2.31, 4.81], "O65": [9.29, 2.3, 1.17], "O68": [3.04, 7.9, 2.46], "O70": [6.25, 2.76, 4.17], "O73": [10.57, 3.46, 6.46], "O76": [4.2, 4.14, 7.04], "O77": [1.86, 10.72, 3.39], "O80": [10.11, 1.04, 4.08], "O83": [0.82, 0.98, 9.7], "O84": [4.3, 5.37, 4.51], "O86": [6.83, 5.26, 2.95], "O88": [5.43, 2.12, 8.67], "O89": [0.05, 3.35, 3.33], "Zn91": [4.41, 10.21, 10.16], "Zn92": [3.29, 4.86, 1.14], "Zn93": [7.65, 6.86, 3.63], "Zn95": [2.17, 2.1, 10.62], "Zn98": [2.18, 3.23, 2.96], "Zn100": [6.17, 1.24, 5.33], "Zn102": [5.94, 1.77, 2.54], "Zn104": [2.5, 6.48, 3.82]}}]}